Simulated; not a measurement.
{"material": "amorphous Si₅₆Ba₃₄B₁₀ oxynitride with 25% N", "nominal_atomic_percent": {"B": 4.11, "Ba": 13.99, "N": 14.72, "O": 44.15, "Si": 23.03}, "how_its_cells_were_made": "The learned potential PET-MAD-S 1.6 cooled 6 melts of about 98 atoms (starting temperature 3800 to 4500 K) at 110 to 120 K/ps, with its pressure corrected to DFT's, to 45% of their starting temperature, and then to 300 K in a few ps. VASP, in r²SCAN+rVV10 without spin, then relaxed each glass's atoms and volume at 0 K. Springs kept the hot anions from pairing. So fast a quench leaves more disorder than a real glass has, and the composition may really crystallise or unmix.", "caution": "Some of these results are doubtful; see the notes after them.", "cell": "Number 4 of 6. One cell's values scatter about the glass's.", "atoms_in_the_cell": {"B": 4, "Ba": 14, "N": 14, "O": 43, "Si": 22}, "structure": {"method": "A learned potential's quench, last relaxed in r²SCAN+rVV10 by our DFT code.", "cubic_cell_side_angstrom": 11.415, "positions_angstrom": {"B": [[0.84, 4.35, 8.08], [9.27, 9.77, 1.31], [7.11, 8.45, 1.01], [2.08, 3.88, 2.94]], "Ba": [[8.92, 7.1, 6.22], [10.65, 9.37, 4.25], [0.33, 2.2, 5.73], [11.15, 4.16, 11.23], [5.53, 5.78, 0.22], [6.74, 10.67, 4.31], [1.73, 6.02, 5.54], [1.76, 7.01, 1.3], [6.9, 9.77, 8.74], [2.98, 10.13, 5.8], [3.23, 10.53, 9.61], [3.59, 2.07, 0.8], [4.93, 3.87, 4.9], [7.21, 2.41, 9.62]], "N": [[10.48, 5.95, 1.79], [9.95, 10.99, 1.68], [9.26, 11.41, 8.32], [3.16, 9.63, 1.09], [2.26, 3.64, 4.22], [8.21, 5.02, 7.48], [7.88, 7.29, 9.12], [1.34, 0.34, 1.14], [7.57, 1.09, 1.49], [5.72, 8.4, 0.83], [7.86, 9.73, 1.03], [7.85, 7.18, 1.39], [11.11, 4.59, 7.32], [4.2, 7.35, 5.51]], "O": [[4.92, 0.64, 5.58], [10.55, 7.58, 8.37], [4.45, 8.8, 7.82], [9.28, 2.69, 7.03], [1.97, 4.09, 1.65], [5.31, 0.38, 8.25], [5.48, 10.88, 1.85], [3.37, 6.59, 3.07], [7.9, 8.41, 3.86], [1.61, 10.04, 3.39], [6.34, 4.95, 9.5], [10.65, 11.3, 5.84], [6.48, 2.41, 6.92], [8.16, 0.75, 5.9], [7.96, 3.56, 2.27], [2.98, 1.86, 9.77], [8.56, 9.7, 6.27], [10.36, 1.85, 0.96], [0.28, 9.94, 8.66], [3.43, 6.32, 7.88], [5.97, 6.57, 3.43], [5.54, 2.46, 2.89], [6.24, 11.38, 10.77], [1.35, 5.21, 9.09], [9.38, 1.69, 3.42], [2.24, 0.67, 7.48], [10.18, 4.08, 3.82], [1.63, 3.23, 7.84], [7.81, 3.2, 4.87], [0.9, 8.41, 6.54], [4.05, 2.54, 7.31], [9.51, 9.3, 9.99], [10.08, 8.64, 1.38], [9.58, 3.66, 9.46], [4.69, 8.93, 3.34], [10.92, 0.06, 10.54], [8.48, 5.88, 3.71], [1.68, 7.85, 9.09], [6.04, 3.13, 0.43], [9.98, 6.87, 10.86], [3.13, 6.33, 10.66], [6.04, 6.61, 7.38], [10.95, 6.64, 4.39]], "Si": [[2.02, 10.48, 1.92], [9.21, 1.1, 1.91], [10.12, 5.7, 3.4], [0.5, 8.43, 8.08], [9.57, 4.14, 7.9], [8.82, 3.23, 3.61], [7.51, 7.06, 3.1], [4.71, 9.39, 1.7], [4.59, 7.33, 7.15], [5.16, 1.34, 7.0], [2.72, 2.03, 8.19], [6.68, 2.59, 1.79], [11.17, 0.38, 0.67], [9.4, 7.7, 9.56], [6.78, 11.11, 0.81], [9.55, 7.09, 1.02], [4.54, 7.35, 3.89], [2.48, 6.4, 9.21], [9.27, 11.11, 6.67], [10.3, 10.6, 9.3], [7.95, 2.31, 6.24], [7.14, 5.88, 8.47]]}}, "density": {"method": "The volume that VASP's r²SCAN+rVV10 gave after the learned potential's quench.", "known_error": "It was 4% from the measured density (root mean square) in 45 oxide glasses and dense films.", "g_per_cm3": 3.87}, "thermal_conductivity": {"method": "Calculated by the harmonic theory of Allen and Feldman, in r²SCAN+rVV10 without spin, by our plane-wave PAW DFT code. That relaxed the cell's atoms again at its volume, to 0.003 eV/Å, and found its force constants by perturbation theory, at 500 eV and Γ. They were interpolated to 4×4×4 wavevectors, with the long-ranged forces of the Born charges. A mode's diffusivity sums its couplings to the others by the heat flux, and we gave that sum's delta function a Gaussian's standard deviation of 1.4 meV, which is four spacings of the lower half of the modes. The modes have Bose–Einstein statistics, and the structure is frozen at every temperature. Anharmonicity, the long free paths of sound waves, any electrons' heat and a film's interfaces are left out.", "known_error": "It usually reads low, and it failed its check on films. For about 55 bulk oxide glasses at room temperature, it gave a median 0.8 of the measured value, and 0.65 to 1.1 for eight in ten. About a quarter of those were measured as diffusivities, which we multiplied by our own heat capacities. For 19 oxide and nitride films the median was 0.8 too, but that range was 0.5 to 1.6, and it predicted the changes between one laboratory's films no better than assuming none. In–Zn and In–Ga–Zn oxides read 0.45 to 0.75, and no oxide of Hf or Zr could be checked. Other temperatures are nearly unchecked, and the cold values can be much lower still, as Si₃N₄'s was at 100 K.", "cautions": ["Some of these results are doubtful; see the notes after them."], "at_300_k_w_per_m_k": 0.577, "along_x_y_and_z_at_300_k_w_per_m_k": [0.645, 0.538, 0.547], "by_temperature_w_per_m_k": {"100 K": 0.329, "150 K": 0.426, "200 K": 0.493, "250 K": 0.541, "300 K": 0.577, "400 K": 0.625, "500 K": 0.656, "600 K": 0.675}, "notes_on_the_results": {"cautions": ["In this cell, some interpolated modes away from Γ are imaginary, and are left out."]}}, "dielectric_response": {"method": "Perturbation theory in r²SCAN+rVV10 by our DFT code, on a shifted 2×2×2 mesh, with the ions' part from the harmonic modes at Γ. One soft mode can dominate that part in a cell.", "known_error": "These weren't themselves checked against measurements. In 356 oxide cells both constants were a median 2% above those of a method in VASP, whose static constant erred by about 25% against measured oxides. That one was 1.6 to 1.8 times too high for five of nine films with much La or Zr, and only 0.4 to 0.6 of the four highest measured constants, those of Nb₂O₅, SrTa₂O₆, LaLuO₃ and a bismuth borate.", "electronic_dielectric_constant": 3.0, "static_dielectric_constant": 10.4, "mean_born_charges_e": {"B": 1.75, "Ba": 2.66, "N": -2.15, "O": -1.89, "Si": 3.06}}, "notes_on_the_results": {"caution": ["In this cell, as last relaxed in r²SCAN+rVV10 by our DFT code, boron has only two neighbours within 2 Å at 1 of 4 sites. The learned potential's fast quench often leaves such atoms, which a real glass needn't have. In r²SCAN+rVV10, cells with them typically have a harmonic mode at 1,800 to 2,100 cm⁻¹, which cells without them lack."]}, "run_times": ["r²SCAN+rVV10 relaxation, perturbation theory with a field and Allen–Feldman sums in our DFT code (97 atoms): 482 s on 16 vCPUs (AMD EPYC)."]}